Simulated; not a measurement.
{"formula": "ScCoIn2", "space_group": "Cmcm", "property": "magnetocrystalline anisotropy and orbital moments", "method": {"name": "r²SCAN with spin–orbit coupling, in the projected form, by second variation, summed by tetrahedra", "program": "dft", "known_error": "On 20 ferromagnetic metals in our tests, given their measured structures and orders, it had the measured easy direction for 16 and the anisotropy constant within a factor of two for 10, but another order can reverse its sign. r²SCAN has no unique form for spins that can tilt. On 60 random magnets with small cells, in the DFT code but with smearing, older PAW data and coarser k-meshes, the spin–orbit part in its multicollinear form, which we trust less, differed from the projected form's by a median of 21%, and had the other sign for 6. In the projected form, second variation came within 10% of self-consistent runs for 56 of the 58 of those that had both."}, "notes": ["These values belong to the calculated collinear order, which may well not be the real one, and another order would have others.", "The anisotropy is for 0 K, and includes the dipolar energy. We haven't tested the orbital moments against measurements.", "The remaining notes are on the crystal's structure and ground state.", "r²SCAN puts the magnetic metals Cr, Fe and Co too low in energy beside many of their compounds, so one that has been made can seem unstable, most of all where that element is among its competing phases.", "A non-collinear magnetic order, of which none was calculated, may be lower.", "r²SCAN can give a metal moments that are too large, or that the real one lacks, and can choose the wrong order."], "caution": "The crystal's structure or ground state is in some doubt; see the notes after the results.", "structure": {"cell": {"a": 3.431, "b": 10.595, "c": 8.398}, "sites": [["Sc", "4c", 0, 0.0641, 0.25], ["Co", "4c", 0, 0.7601, 0.25], ["In", "8f", 0, 0.3619, 0.044]], "relaxed_in": "r²SCAN", "starting_structure": "a guess, made by putting other elements into a known structure and scaling its cell"}, "values": {"anisotropy_constant_MJ_per_m3": 0.099, "anisotropy_energy_meV_per_magnetic_atom": 0.047, "easy_axis": "a", "hard_axis": "b", "direction_is_clear_of_the_k_point_error": true, "orbital_moments_μB": {"spins along a": {"Sc": -0.006, "Co": 0.066}, "spins along c": {"Sc": -0.009, "Co": 0.068}}}, "ground_state": {"method": "r²SCAN", "program": "dft", "energy_above_hull_meV_per_atom": 87, "magnetic_order": "antiferromagnetic"}, "notes_on_the_results": {"notes": ["In the calculated order, spins are parallel out to 3.43 Å, and opposed in all of the Co–Co pairs at 4.54 Å and in none at 5.57 Å. The real crystal's pattern can be another.", "Spin–orbit coupling is added to the collinear state by second variation. In r²SCAN the spin moments within atomic spheres are Sc ±0.10, Co ±1.31 μB.", "The easiest direction is a. Spins along c cost 0.047 meV per magnetic atom more, and along b, the hardest, 0.064. The barrier between the first two is K = 0.099 MJ/m³, to within about 0.041 from the k-points and how they are summed.", "In meV per magnetic atom, the energy along c less that along a is made of +0.046 from spin–orbit coupling in second variation with smearing, −0.006 from removing the smearing and +0.007 from the dipolar fields between the atoms (without a sample's shape). Half the change in each element's spin–orbit energy is Sc −0.001, Co +0.079, In −0.035. That splits what two elements cause together equally between them, and would add up to the first part if second order were exact.", "Orbital moments are means over a site's atoms, projected on orthogonalised (Löwdin) atomic orbitals, in second variation, and positive where parallel to the atom's spin.", "The dipolar part is summed over the spin density of the run without spin–orbit coupling. It leaves out each atom's field on itself, taking an atom to be all the points that lie nearest to it. With touching spheres as the atoms, it would be +0.006 meV per magnetic atom, in place of +0.007.", "In its projected form, r²SCAN sees the spin density only along the direction that is being tested, so a tilt of the spins away from that direction has no exchange field.", "The finest k-mesh has 8,748 points. The directions' energies are summed on it by tetrahedra, which have no smearing but converge more slowly with the k-mesh. The density, the spin and orbital moments and the elements' shares have a Gaussian smearing of 0.1 eV. The PAW data and the cutoff, of 561 eV, are the defaults of the DFT code.", "The remaining notes are on the crystal's structure and ground state.", "The crystal's relaxation moved far from the starting structure."]}, "run_times": {"this_property": ["r²SCAN single point (8 atoms, 324 k-points, spin-polarised): 62 s on 4 vCPUs (Intel Xeon).", "NumPy and SciPy, dipolar sum over the spin density: 6 s on 4 vCPUs (Intel Xeon).", "r²SCAN single point with force-theorem magnetic anisotropy, continued from the converged state, 2 runs (8 atoms, 324 k-points, spin-polarised): 8.3 min (2,592-point k-mesh for the non-self-consistent bands) and 19 min (8,748-point k-mesh for the non-self-consistent bands) on 4 vCPUs (Intel Xeon).", "Together these used 1.9 vCPU-hours."]}}